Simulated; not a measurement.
{"title": "The resistivity that dilute Cu adds to MoSi2", "method": "Plane-wave PAW DFT in our DFT code, at 570 eV with a Fermi–Dirac smearing of 0.1 eV. In a small cell of 81 sites, r²SCAN relaxed each defect from one or more shaken starts with no symmetry, and the lowest end was searched for lower electronic and magnetic states in each functional but LAK, which is run without spin, and only where r²SCAN finds no moment. A moment that gains under 0.01 eV is dropped. That form, and up to two within 0.2 eV of it, were then relaxed with their symmetry held in a large cell of 225 sites at the crystal's own lattice, which chose between them. The resistivity is that of a lone defect in the infinite metal, to all orders in the large cell's self-consistent potential (on 4×4×4 k-points), and is averaged over its equivalent sites and orientations. One at.% is one defect for each 100 of the crystal's atoms. PBEsol, RPBE and LAK take the same structure, scaled to their own volume of the crystal. It's the cold, dilute limit, with no phonons, clusters or Kondo effect, and with no spin–orbit coupling unless that is named.", "our tests": "In our r²SCAN tests on about ten symmetric defects in six good metals, a denser mesh or a smearing of 0.04 eV changed the resistivity by at most 2%, and a cell of half the size by at most 4% (or 5% for one very weak scatterer). On 28 impurities' places, about twice as many fresh starts of the same kinds found nothing lower by more than about 0.01 eV, but other kinds of start often did. The functionals' spread is no bound on the error. Where H, B, C, N, O, F, P, S, Cl or Ar stands for a host atom, it was also searched from farther off that site. That found a lower form or pair at about one site in five, as their records say. Other guests had that search only in a few roomy hosts. About 600 of the searched sites also had a wider search in VASP, which led to a still lower form or pair at about 4% of them, so some of the rest probably have one too.", "lab check": "This method passed its lab check on elemental metals. The main method differed from the measured residual resistivities of 67 solutes and vacancies, in 12 elemental metals, by 30% on average, where our limit for passing is 35%. The 6 vacancies were off by a factor of 1.6 on average (5 too high), and the 12 solutes in cobalt by a factor of 1.6 on average (11 too low). The worst was a magnetic solute, too low by a factor of 4.9 in r²SCAN, but within a quarter in three other functionals. The main method differed from 6 less certain values, among them Ru's only two, by a factor of 2.3 on average. We found no measurement for Rh, Ir or a compound.", "host": {"formula": "MoSi2", "structure": "C11b", "space group": "I4/mmm (139)", "a, b and c in r²SCAN, Å": [3.202, 3.202, 7.819]}, "defects": [{"defect": "Cu on the Mo site", "the added resistivity in the dilute limit, in µΩ·cm per at.%, as a mean over directions": {"r²SCAN": 115.0, "PBEsol": 111.0, "RPBE": 111.0, "LAK": 116.0}, "the methods' range, as % of their mean": 4, "that resistivity along each axis, in r²SCAN": {"a": 162.0, "c": 20.3}, "that resistivity from the small cell, in r²SCAN": {"relaxed": 115.0, "with the host's atoms left on their sites": 113.0}, "the relaxed defect, in r²SCAN": {"nearest atoms' distances from it, Å (and those of their sites in the perfect crystal)": ["8 Si at 2.62 (2.60)", "2 Si at 2.66 (2.62)", "4 Mo at 3.21 (3.20)"], "largest move of a host atom, Å": 0.03, "swelling of the crystal at a fixed number of sites, Å³, from the stress": 0.2, "Bader charge, e": 0.02, "host atoms' median Bader charges, e": {"Mo": 0.15, "Si": -0.08}}, "search": {"starts": 1}, "doubts": ["Some of these results are doubtful; see the notes after them."], "notes_on_the_results": {"doubts": ["Defects add very much in this crystal, as they do in semimetals. The value is only the slope at vanishing concentration, with the pure, cold crystal's Fermi level. A whole at.% would shift and blur the bands, and may add far less, as it may at room temperature."]}}, {"defect": "Cu on the Si site", "the added resistivity in the dilute limit, in µΩ·cm per at.%, as a mean over directions": {"r²SCAN": 110.0, "PBEsol": 82.2, "RPBE": 91.6, "LAK": 153.0}, "the methods' range, as % of their mean": 65, "that resistivity along each axis, in r²SCAN": {"a": 122.0, "c": 85.4}, "that resistivity from the small cell, in r²SCAN": {"relaxed": 193.0, "with the host's atoms left on their sites": 257.0}, "the relaxed defect, in r²SCAN": {"nearest atoms' distances from it, Å (and those of their sites in the perfect crystal)": ["4 Si at 2.50 (2.60)", "1 Si at 2.52 (2.62)", "1 Mo at 2.66 (2.57)", "4 Mo at 2.70 (2.63)"], "largest move of a host atom, Å": 0.11, "swelling of the crystal at a fixed number of sites, Å³, from the stress": 1.0, "Bader charge, e": -0.18, "host atoms' median Bader charges, e": {"Mo": 0.16, "Si": -0.08}}, "search": {"starts": 1}, "doubts": ["Some of these results are doubtful; see the notes after them."], "notes_on_the_results": {"doubts": ["Defects add very much in this crystal, as they do in semimetals. The value is only the slope at vanishing concentration, with the pure, cold crystal's Fermi level. A whole at.% would shift and blur the bands, and may add far less, as it may at room temperature.", "The small cell's value is 75% higher, so the large one's may not have converged.", "In r²SCAN, PBEsol, RPBE and LAK the program warns that the defect's disturbance fills the supercell."]}}], "where it sits": {"about": "Each place's energy over the lowest one's, in eV, with any host atom that it replaces returned to the crystal. Vibrations are left out, and this doesn't say how much dissolves. The energies depend on the host's chemical potentials, and are given at the two outer bounds, where one of its own point defects costs nothing. A compound that forms a second phase first can stop an eV or more short of either. A functional is left out if those defects lack it, or if in it they would form by themselves. A place that is lowest at both bounds is lowest at any composition, and otherwise these don't settle it.", "at the bound that is rich in Mo": {"on the Mo site": {"r²SCAN": 5.62, "PBEsol": 5.47, "RPBE": 5.15}, "on the Si site": {"r²SCAN": 0.0, "PBEsol": 0.0, "RPBE": 0.0}}, "at the bound that is rich in Si": {"on the Mo site": {"r²SCAN": 0.0, "PBEsol": 0.0, "RPBE": 0.0}, "on the Si site": {"r²SCAN": 3.24, "PBEsol": 3.16, "RPBE": 2.88}}, "halfway between those": {"on the Mo site": {"r²SCAN": 1.19, "PBEsol": 1.15, "RPBE": 1.14}, "on the Si site": {"r²SCAN": 0.0, "PBEsol": 0.0, "RPBE": 0.0}}}, "series": ["The resistivity of Cu in place of an atom in conductors for wiring (those whose own defects typically add over 60 µΩ·cm per at.%)", "The resistivity of foreign atoms on the Mo site of MoSi2", "The resistivity of foreign atoms on the Si site of MoSi2"], "structures, in r²SCAN": {"crystal": {"primitive vectors, Å": [[0.0, -3.2017, 0.0], [-3.2017, 0.0, 0.0], [1.6009, -1.6009, -3.9094]], "atoms, Å": ["Mo 0 0 0", "Si -1.6009 -1.6009 -1.288", "Si 0 -3.2017 -2.6215"], "supercell, in primitive vectors": [[0, 5, 0], [-5, 0, 0], [-4, 4, 3]]}, "Cu on the Mo site": {"place in the crystal, Å": [0.0, 0.0, 0.0], "nearest atoms, from there": ["Cu 0 0 0", "Si 1.614 1.614 1.278", "Si -1.614 1.614 1.278", "Si 1.614 -1.614 1.278", "Si -1.614 -1.614 1.278", "Si -1.614 1.614 -1.278", "Si 1.614 1.614 -1.278", "Si -1.614 -1.614 -1.278", "Si 1.614 -1.614 -1.278", "Si 0 0 2.655", "Si 0 0 -2.655", "Mo 0 -3.209 0", "Mo 0 3.209 0", "Mo -3.209 0 0", "Mo 3.209 0 0", "Si 0 3.206 2.611", "Si -3.206 0 2.611", "Si 3.206 0 2.611", "Si 0 -3.206 2.611", "Si 0 3.206 -2.611", "Si -3.206 0 -2.611", "Si 3.206 0 -2.611", "Si 0 -3.206 -2.611"]}, "Cu on the Si site": {"place in the crystal, Å": [-1.601, -1.601, -1.288], "nearest atoms, from there": ["Cu 0 0 -0.049", "Si 0 0 2.469", "Si 1.532 1.532 -1.301", "Si -1.532 1.532 -1.301", "Si 1.532 -1.532 -1.301", "Si -1.532 -1.532 -1.301", "Mo 1.646 -1.646 1.322", "Mo -1.646 -1.646 1.322", "Mo 1.646 1.646 1.322", "Mo -1.646 1.646 1.322", "Mo 0 0 -2.711", "Si 0 -3.165 0.007", "Si 0 3.165 0.007", "Si -3.165 0 0.007", "Si 3.165 0 0.007", "Si 0 3.196 2.58", "Si 3.196 0 2.58", "Si -3.196 0 2.58", "Si 0 -3.196 2.58", "Mo 0 3.209 -2.626", "Mo -3.209 0 -2.626", "Mo 3.209 0 -2.626", "Mo 0 -3.209 -2.626", "Si 1.593 1.593 3.901", "Si -1.593 1.593 3.901", "Si 1.593 -1.593 3.901", "Si -1.593 -1.593 3.901"]}}, "run_times": ["r²SCAN relaxation of the perfect crystal in our DFT code (3 atoms): 12 s on 8 vCPUs (AMD EPYC).", "r²SCAN relaxations from several starts, without symmetry, in our DFT code, 2 runs (81 atoms): 302 to 437 s each on 16 vCPUs (AMD EPYC).", "r²SCAN search for lower electronic states in our DFT code, 2 runs (81 atoms): 405 to 449 s each on 16 vCPUs (AMD EPYC).", "PBEsol stresses of the perfect crystal, for its volume, in our DFT code (3 atoms): 15 s on 8 vCPUs (AMD EPYC).", "PBEsol search for lower electronic states in our DFT code, 2 runs (81 atoms): 88 to 111 s each on 16 vCPUs (AMD EPYC).", "RPBE stresses of the perfect crystal, for its volume, in our DFT code (3 atoms): 17 s on 8 vCPUs (AMD EPYC).", "RPBE search for lower electronic states in our DFT code, 2 runs (81 atoms): 123 to 149 s each on 16 vCPUs (AMD EPYC).", "r²SCAN relaxation in our DFT code, 2 runs (225 atoms): 89 to 141 s each on 16 vCPUs (AMD EPYC).", "r²SCAN residual resistivity in our DFT code, 6 runs (81 to 225 atoms): 59 to 1,031 s each on 16 vCPUs (AMD EPYC, Intel Xeon).", "PBEsol residual resistivity in our DFT code (225 atoms): 171 s on 16 vCPUs (AMD EPYC).", "RPBE residual resistivity in our DFT code (225 atoms): 192 s on 16 vCPUs (AMD EPYC).", "LAK stresses of the perfect crystal, for its volume, in our DFT code (3 atoms): 19 s on 8 vCPUs (AMD EPYC).", "LAK residual resistivity in our DFT code (225 atoms): 239 s on 16 vCPUs (AMD EPYC).", "r²SCAN single point on the perfect supercell in our DFT code, 2 runs (81 to 225 atoms): 13 to 53 s each on 16 vCPUs (AMD EPYC).", "PBEsol single point on the perfect supercell in our DFT code (225 atoms): 41 s on 16 vCPUs (AMD EPYC).", "RPBE single point on the perfect supercell in our DFT code (225 atoms): 43 s on 16 vCPUs (AMD EPYC).", "r²SCAN stresses of the perfect crystal, for its volume, in our DFT code (3 atoms): 15 s on 8 vCPUs (AMD EPYC).", "PBEsol residual resistivity in our DFT code, in which at least one calculation stopped for want of memory: 345 s on 16 vCPUs (AMD EPYC).", "PBEsol residual resistivity in our DFT code (225 atoms): 28 s on one H100.", "RPBE residual resistivity in our DFT code, in which at least one calculation stopped for want of memory: 354 s on 16 vCPUs (Intel Xeon).", "RPBE residual resistivity in our DFT code (225 atoms): 27 s on one H100.", "LAK residual resistivity in our DFT code, in which at least one calculation stopped for want of memory: 325 s on 16 vCPUs (Intel Xeon).", "LAK residual resistivity in our DFT code (225 atoms): 737 s on 32 vCPUs (Intel Xeon)."]}